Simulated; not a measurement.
{"series": "MoOF3* → MoOF2* + F*, on the clean faces of conductors", "what_changes": "the face", "about": "These values are gathered from the members' own records, and the series may have further members that aren't given here. A pair of members is compared in the methods that have both. The methods disagree on it if two put it in opposite orders, each by more than any stated margin, and it's otherwise too close to tell if one is within that margin. Signs are counted likewise. A percentage is null where the mean size is within the margin. Agreement between methods doesn't show that they're right.", "quantities": [{"quantity": "the reaction's energy, in eV", "methods_and_checks": ["Plane-wave PAW DFT. rev-vdW-DF2 made the structures and vibrations, from starts that learned potentials proposed, and r²SCAN+rVV10, optB88-vdW and RPBE are single points on those structures. optB88-vdW is close kin to rev-vdW-DF2, so their agreement shows little, and RPBE has no dispersion, so it binds large fragments too weakly. A star marks what is adsorbed. Each fragment is alone in its cell on a clean face, where a film that grows is crowded and rough. Energies are electronic, with no zero-point energy unless they say so. Against 9 binding energies of H, O and small molecules on Ru, Rh and Ir, derived from measurements, the mean absolute error was 0.33 eV (29% of the mean size) in rev-vdW-DF2, 0.49 (43%) in r²SCAN+rVV10, 0.33 (29%) in optB88-vdW and 0.29 (25%) in RPBE. In rev-vdW-DF2, all of them were too strong. RPBE's error is mostly that of NH₃ and two alkanes, which it binds too weakly or not at all. In rev-vdW-DF2, 7 differences between them of over 0.2 eV (0.61 on average) were 25% off, and 100% had the right sign. So rev-vdW-DF2 missed our pass mark (0.2 eV and 25%, with differences under 50% off and 85% right in sign). Trends between faces are barely tested. No measured case had a halogen, a precursor or a large ligand, or was on Mo or a compound. In all 26 whole reactions that were checked against tabulated enthalpies (of metal halides, carbonyls and RuO₄), all four methods put the way from the gaseous precursor to the film too far uphill, by a mean 1.6 to 1.9 eV a molecule (47% to 57% of the mean size). Their spread doesn't show this error, and how it's shared among the steps is unknown."], "members": [{"member": "Mo(110)", "rev-vdW-DF2": -0.16, "r²SCAN+rVV10": -0.23, "optB88-vdW": -0.16, "RPBE": 0.0}, {"member": "Mo(111)", "rev-vdW-DF2": -0.53, "r²SCAN+rVV10": -0.43, "optB88-vdW": -0.53, "RPBE": -0.76}, {"member": "Mo(321)", "rev-vdW-DF2": -0.75, "r²SCAN+rVV10": -0.75, "optB88-vdW": -0.75, "RPBE": -0.96}], "agreement": {"margin": 0.05, "all methods but RPBE": {"on_each_member's_sign": {"agree": 3, "disagree": 0}, "on_each_pair's_order": {"agree": 3, "disagree": 0}}, "all methods": {"on_each_member's_sign": {"agree": 2, "disagree": 0, "too_close_to_tell": 1}, "on_each_pair's_order": {"agree": 3, "disagree": 0}}, "r²SCAN+rVV10 against rev-vdW-DF2": {"on_each_member's_sign": {"agree": 3, "disagree": 0}, "on_each_pair's_order": {"agree": 3, "disagree": 0}, "mean_difference": 0.01, "mean_absolute_difference_as_percent_of_the_mean_size": 11.8, "mean_absolute_difference_in_changes_between_members_as_percent_of_their_mean_size": 28.8}, "optB88-vdW against rev-vdW-DF2": {"on_each_member's_sign": {"agree": 3, "disagree": 0}, "on_each_pair's_order": {"agree": 3, "disagree": 0}, "mean_difference": 0.0, "mean_absolute_difference_as_percent_of_the_mean_size": 0.0, "mean_absolute_difference_in_changes_between_members_as_percent_of_their_mean_size": 0.0}, "RPBE against rev-vdW-DF2": {"on_each_member's_sign": {"agree": 2, "disagree": 0, "too_close_to_tell": 1}, "on_each_pair's_order": {"agree": 3, "disagree": 0}, "mean_difference": -0.0933, "mean_absolute_difference_as_percent_of_the_mean_size": 41.7, "mean_absolute_difference_in_changes_between_members_as_percent_of_their_mean_size": 66.1}}}, {"quantity": "the barrier, as the rise from the reactants to the highest of them, the top and the products, in eV", "methods_and_checks": ["Plane-wave PAW DFT. rev-vdW-DF2 made the structures and vibrations, from starts that learned potentials proposed, and r²SCAN+rVV10, optB88-vdW and RPBE are single points on those structures. optB88-vdW is close kin to rev-vdW-DF2, so their agreement shows little, and RPBE has no dispersion, so it binds large fragments too weakly. A star marks what is adsorbed. Each fragment is alone in its cell on a clean face, where a film that grows is crowded and rough. Energies are electronic, with no zero-point energy unless they say so. Against 15 barriers of small molecules on Ru, Rh, Ir and NiAl, derived from measurements (three are those of functionals that match molecular beams, one of them RPBE), the mean absolute error was 0.41 eV (46% of the mean size) in rev-vdW-DF2, 0.50 (55%) in r²SCAN+rVV10, 0.35 (39%) in optB88-vdW and 0.16 (18%) in RPBE. On average rev-vdW-DF2 put the 7 from the gas 0.56 eV (77%) too low, the 5 splittings on the surface 0.29 eV (31%) too low and the 3 recombinations 0.28 eV (22%) too high. In rev-vdW-DF2, 29 differences between them of over 0.2 eV (0.87 on average) were 58% off, and 86% had the right sign. So rev-vdW-DF2 missed our pass mark (0.2 eV and 25%, with differences under 50% off and 85% right in sign). RPBE met it. Trends between faces are barely tested. No measured case had a halogen, a precursor or a large ligand, or was on Mo or a silicide. In all 26 whole reactions that were checked against tabulated enthalpies (of metal halides, carbonyls and RuO₄), all four methods put the way from the gaseous precursor to the film too far uphill, by a mean 1.6 to 1.9 eV a molecule (47% to 57% of the mean size). Their spread doesn't show this error, and how it's shared among the steps is unknown."], "members": [{"member": "Mo(110)", "rev-vdW-DF2": 0.44, "r²SCAN+rVV10": 0.38, "optB88-vdW": 0.41, "RPBE": 0.64}, {"member": "Mo(111)", "note": "In DFT a rough band between a minimum of the reactants and one of the products showed no saddle above both, so the top is the highest minimum on it.", "rev-vdW-DF2": 0.0, "r²SCAN+rVV10": 0.0, "optB88-vdW": 0.0, "RPBE": 0.0}, {"member": "Mo(321)", "rev-vdW-DF2": 0.07, "r²SCAN+rVV10": 0.05, "optB88-vdW": 0.06, "RPBE": 0.0}], "agreement": {"margin": 0.05, "all methods but RPBE": {"on_each_member's_sign": {"agree": 1, "disagree": 0, "too_close_to_tell": 2}, "on_each_pair's_order": {"agree": 2, "disagree": 0, "too_close_to_tell": 1}}, "all methods": {"on_each_member's_sign": {"agree": 1, "disagree": 0, "too_close_to_tell": 2}, "on_each_pair's_order": {"agree": 2, "disagree": 0, "too_close_to_tell": 1}}, "r²SCAN+rVV10 against rev-vdW-DF2": {"on_each_member's_sign": {"agree": 1, "disagree": 0, "too_close_to_tell": 2}, "on_each_pair's_order": {"agree": 2, "disagree": 0, "too_close_to_tell": 1}, "mean_difference": -0.0267, "mean_absolute_difference_as_percent_of_the_mean_size": 15.7, "mean_absolute_difference_in_changes_between_members_as_percent_of_their_mean_size": 13.6}, "optB88-vdW against rev-vdW-DF2": {"on_each_member's_sign": {"agree": 2, "disagree": 0, "too_close_to_tell": 1}, "on_each_pair's_order": {"agree": 3, "disagree": 0}, "mean_difference": -0.0133, "mean_absolute_difference_as_percent_of_the_mean_size": 7.8, "mean_absolute_difference_in_changes_between_members_as_percent_of_their_mean_size": 6.8}, "RPBE against rev-vdW-DF2": {"on_each_member's_sign": {"agree": 1, "disagree": 0, "too_close_to_tell": 2}, "on_each_pair's_order": {"agree": 2, "disagree": 0, "too_close_to_tell": 1}, "mean_difference": 0.0433, "mean_absolute_difference_as_percent_of_the_mean_size": 52.9, "mean_absolute_difference_in_changes_between_members_as_percent_of_their_mean_size": 61.4}}}]}